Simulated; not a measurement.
{"formula": "SrHfF6", "space_group": "Cmme", "property": "band gap under pressure", "method": {"name": "r²SCAN, from cells of slightly less and more volume with the shape and atoms relaxed, at 0 K", "program": "dft", "known_error": "In our tests of r²SCAN on nine mostly stiff crystals without moments, the gap's dE/d ln V was on average 1.0 eV from the measured one and its dE/dP 7 meV per GPa, though a soft crystal's error per GPa can be many times that."}, "notes": ["The slopes leave out spin–orbit coupling, which can change them.", "The remaining notes are on the crystal's structure and ground state.", "The gap of a halide in r²SCAN is typically 25 to 35% too narrow, by our tests."], "caution": "Some of these results are doubtful; see the notes after them.", "structure": {"cell": {"a": 7.502, "b": 10.926, "c": 5.321}, "sites": [["Sr", "4g", 0, 0.25, 0.4527], ["Hf", "4a", 0.25, 0, 0], ["F", "8m", 0, 0.0756, 0.1535], ["F", "16o", 0.189, 0.1279, 0.7395]], "relaxed_in": "r²SCAN", "starting_structure": "a calculated one from the Open Quantum Materials Database"}, "values": {"gap_slope_with_pressure_meV_per_GPa": 13.1, "gap_slope_with_log_volume_eV": -1.16, "least_direct_gap_slope_with_log_volume_eV": -1.16, "hydrostatic_bulk_modulus_GPa": 88.8}, "ground_state": {"method": "r²SCAN", "program": "dft", "energy_above_hull_meV_per_atom": 0, "band_gap_eV": 8.04, "band_gap_with_spin_orbit_eV": 8.0, "magnetic_order": "none"}, "notes_on_the_results": {"notes": ["With 2% less and more volume (steps of 0.02 in ln V), and the shape and atoms relaxed, the pressure changes by +1.83 and −1.73 GPa, which is a bulk modulus of 88.8 GPa. Each 1% of volume changes a by 0.32%, b by 0.10% and c by 0.58%.", "The r²SCAN gap changes by +20 meV when squeezed and by −26 meV when stretched, so dE/d ln V is −1.16 eV and dE/dP is 13.1 meV per GPa.", "The gap stays direct, so the least direct gap has nearly the same slope.", "Its elastic constants didn't settle whether the structure is mechanically stable, and these results are for it with its symmetry kept."]}, "run_times": {"this_property": ["r²SCAN relaxation in a fixed cell, 8 runs (16 atoms, 192 k-points): from 9 s (1 step) to 18 s (5 steps) on 16 vCPUs (AMD EPYC), summing to 1.7 min.", "r²SCAN single point with band energies, 3 runs (16 atoms, bands at 46 k-points): from 19 s (54 k-points) to 19 s (48 k-points) on 4 vCPUs (AMD EPYC), summing to 57 s.", "Together these used 31 vCPU-minutes."]}}